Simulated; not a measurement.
{"material": "amorphous SiO₂/largely crystalline HfO₂ with an oxide layer of 50% La and 50% Lu", "family": "dipole layers between amorphous silica and largely crystalline hafnia", "design": {"dopant": "La", "codopant": "Lu", "share": 50}, "added_cations_1e14_per_cm2": {"La": 3.63, "Lu": 3.63}, "method": "Learned potentials made this structure. NEP89 quenched the two films, and PET-MAD relaxed them, and then, with every mass set to 25 u, melted the middle of the stack at 5000 K, held it at 3200 K for 4.5 ps, cooled it to 1400 K in 9 ps and then to 100 K, and relaxed it. r²SCAN at 500 eV (PAW, Γ point, dipole correction) then relaxed it for up to 12 steps, towards 0.12 eV/Å. Atoms tagged 0 stayed where the potentials put them, and those tagged 2 moved as one body. The undoped stacks' and crystalline oxides' values were calculated beforehand in the DFT code, with the same PAW files. A threshold shift is the vacuum step of a blank, which is the same stack with a layer of HfO₂, less this stack's.", "check_against_measurements": "This method missed its check: for six elements, differences between mean shifts were 0.32 V off, where 0.25 was allowed and predicting no change gives 0.44. That supports a large change's direction, and not its size. The other quantities are unchecked. No measured shift was compared for Lu.", "limits": "There is no silicon channel, gate metal or fixed charge, and the layer was put at the interface by hand. The potentials have no explicit long-range electrostatics. PET-MAD's energies favour large dipoles more than r²SCAN's do, so it probably exaggerates differences between layers. The slab's free faces can set its gap. The melt's height is fixed by an assumed volume for each oxide, which the added thickness mostly repeats.", "note": "This is one small glass. Its step scatters from glass to glass by 0.6 to 1.2 V, depending on the layer, so only the mean of many is a prediction. A state's shares are as the DFT code divides it among the atoms, and another division would give other shares.", "zero_of_the_shifts": "The blank only adds HfO₂ to HfO₂, which should shift nothing, yet its vacuum step lies 0.26 ± 0.05 V from that of the stack with no layer, for an unknown cause. So the zero of these shifts is unsure by about that much, and those from the blank were mostly more negative than the measured ones.", "threshold_shift_of_all_cells_V": {"mean": -0.413, "standard_error": 0.068, "cells": 128, "mean_from_the_stack_with_no_layer": -0.148}, "r2SCAN": {"vacuum_step_hafnia_less_silica_eV": -1.426, "slab_gap_eV": 4.368, "highest_filled_state_shares": {"Si": 0.0, "O": 0.95, "Hf": 0.04, "La": 0.0, "Lu": 0.0}, "lowest_empty_state_shares": {"Si": 0.01, "O": 0.41, "Hf": 0.24, "La": 0.3, "Lu": 0.04}, "threshold_shift_V": -0.976, "largest_force_left_eV_per_angstrom": 0.112, "dopants": {"La": {"effective_coordination_number": 5.51, "oxygen_bond_angstrom": 2.475, "share_of_its_oxygens_on_Si": 0.32, "share_of_its_oxygens_on_Hf": 0.68}, "Lu": {"effective_coordination_number": 5.26, "oxygen_bond_angstrom": 2.178, "share_of_its_oxygens_on_Si": 0.5, "share_of_its_oxygens_on_Hf": 0.6}}, "Si_O_Si_bridges": 40, "oxygens_on_one_Si": 16, "O_O_bonds": 0}, "structure_from_the_learned_potentials": {"cell_angstrom": [10.5, 10.5, 29.0], "elements": "Si O O O O O Si Si Si O O Si O O O O Si O Si O O Si Si O O O Si O O Si O O Si Si O Si O Si O O Si Si Si O O O O O Si O O O O O O O O O Si O O O Si O Si O Si O O O Si O Hf Hf Hf O O O O O O O O O O O O Hf Hf Hf O O Hf Hf Hf O Hf Hf O Hf Hf O O O O O Hf O O O Hf Hf O Hf O O O Hf O Hf O O O O O O O O Hf O O O O O O Hf Hf Hf O Hf O O O O O La Lu O O O Lu La O O O Lu O La O La Lu O O O", "tags": "11100010111010010101100000010100011110001100100101010010101101101001010122221122211221111112112221212121112211112111221221111222221221212221112211111111111111111111", "positions_angstrom": [[1.543, 6.154, 12.705], [8.912, 5.333, 9.798], [4.27, 9.988, 9.734], [1.648, 9.165, 5.539], [3.771, 7.743, 5.161], [7.476, 1.032, 5.802], [3.431, 2.642, 12.349], [8.667, 5.42, 8.216], [8.594, 4.095, 10.803], [3.366, 1.063, 12.709], [5.685, 8.425, 14.459], [5.131, 8.196, 5.948], [0.23, 10.451, 12.682], [7.151, 5.95, 8.096], [3.136, 3.356, 7.105], [8.363, 4.442, 12.332], [9.757, 3.975, 6.193], [7.198, 3.428, 10.238], [4.71, 3.02, 7.077], [4.684, 3.018, 11.318], [1.784, 4.236, 9.334], [0.182, 9.459, 6.155], [2.316, 7.725, 5.858], [6.136, 0.165, 7.825], [9.752, 8.157, 5.818], [8.655, 4.036, 7.382], [6.038, 0.501, 6.265], [1.725, 9.314, 10.881], [9.465, 2.635, 5.388], [1.051, 4.05, 10.774], [4.958, 1.707, 6.139], [1.26, 6.576, 5.438], [10.224, 6.617, 6.003], [3.38, 8.981, 10.681], [6.041, 9.537, 18.403], [5.762, 2.67, 10.116], [2.326, 0.786, 17.747], [5.891, 5.716, 7.107], [1.317, 1.88, 8.406], [0.708, 3.971, 6.91], [5.851, 10.316, 9.404], [6.537, 7.301, 13.658], [0.189, 0.71, 8.565], [9.818, 6.382, 7.574], [7.68, 10.241, 12.596], [0.458, 9.828, 7.731], [9.933, 0.17, 5.44], [6.129, 1.117, 10.342], [9.016, 1.282, 6.156], [2.02, 3.152, 11.724], [6.062, 6.858, 5.933], [10.363, 0.448, 10.093], [9.345, 1.273, 7.776], [4.539, 5.926, 7.998], [3.509, 7.578, 9.847], [2.402, 7.455, 7.468], [0.932, 5.586, 11.322], [9.585, 5.311, 5.265], [0.146, 9.814, 11.199], [7.901, 7.046, 14.549], [4.741, 8.423, 7.519], [3.91, 9.007, 12.194], [3.374, 0.924, 18.959], [5.104, 2.772, 8.621], [7.776, 9.051, 11.484], [5.697, 9.625, 5.442], [1.774, 3.389, 7.975], [10.077, 3.325, 10.732], [5.662, 4.224, 6.507], [1.449, 7.696, 13.235], [3.788, 7.325, 8.275], [6.907, 9.267, 10.091], [4.547, 4.46, 23.399], [8.047, 9.712, 23.417], [6.296, 1.795, 22.302], [8.047, 0.68, 22.024], [8.086, 7.337, 18.033], [8.422, 4.464, 17.99], [6.298, 8.418, 23.786], [4.548, 3.207, 21.814], [8.05, 8.462, 21.832], [0.788, 1.05, 15.455], [7.011, 1.326, 15.086], [6.294, 5.607, 23.831], [6.293, 0.361, 23.838], [3.612, 9.952, 19.505], [1.676, 7.594, 17.418], [4.154, 5.157, 14.452], [8.606, 7.931, 16.22], [1.192, 7.085, 15.365], [4.391, 7.246, 17.877], [4.547, 0.679, 22.017], [2.963, 5.727, 17.607], [0.736, 3.721, 19.808], [4.546, 9.714, 23.414], [1.046, 0.681, 22.018], [1.046, 4.461, 23.404], [6.48, 0.589, 16.972], [4.549, 8.459, 21.83], [8.014, 5.922, 19.484], [8.045, 4.459, 23.402], [10.309, 8.671, 15.494], [2.796, 0.364, 23.835], [2.379, 9.116, 15.349], [0.688, 3.008, 17.948], [4.765, 0.134, 15.86], [2.798, 7.05, 22.311], [9.793, 3.168, 23.777], [10.44, 9.216, 18.65], [6.354, 1.949, 20.268], [4.833, 3.317, 19.75], [8.084, 2.887, 19.579], [9.8, 8.42, 23.787], [10.114, 4.355, 16.9], [8.002, 9.805, 16.458], [1.553, 4.964, 16.272], [8.047, 5.935, 22.019], [9.796, 1.798, 22.306], [6.493, 4.467, 19.667], [9.798, 7.051, 22.312], [2.798, 5.608, 23.832], [9.824, 6.226, 16.084], [9.468, 4.542, 20.162], [9.589, 7.196, 20.202], [2.838, 7.326, 20.119], [2.798, 3.168, 23.77], [1.042, 3.208, 21.82], [9.798, 0.363, 23.839], [2.797, 1.797, 22.3], [8.046, 3.208, 21.817], [9.428, 3.463, 15.274], [9.796, 5.608, 23.832], [1.048, 5.932, 22.018], [0.969, 5.578, 18.825], [1.047, 8.458, 21.83], [0.942, 7.572, 19.396], [1.047, 9.715, 23.413], [6.297, 7.05, 22.31], [6.295, 3.166, 23.771], [4.708, 8.287, 19.575], [7.821, 1.526, 18.128], [3.046, 5.644, 12.876], [4.548, 5.933, 22.013], [2.797, 8.42, 23.784], [3.279, 6.701, 15.437], [9.221, 1.01, 14.454], [0.99, 9.917, 16.865], [9.37, 8.785, 11.125], [9.837, 2.027, 20.19], [6.434, 7.268, 20.179], [2.167, 9.773, 13.318], [8.235, 9.384, 19.501], [4.092, 4.415, 16.38], [0.553, 5.584, 13.885], [3.731, 3.24, 13.86], [9.011, 5.164, 14.1], [4.62, 1.811, 18.262], [2.566, 2.503, 16.188], [3.316, 4.435, 19.094], [5.575, 0.259, 13.574], [4.275, 8.559, 16.124], [2.895, 1.983, 20.13], [7.06, 7.737, 12.186], [5.865, 5.836, 13.758]]}, "structure_after_r2SCAN": {"cell_angstrom": [10.5, 10.5, 29.0], "elements": "Si O O O O O Si Si Si O O Si O O O O Si O Si O O Si Si O O O Si O O Si O O Si Si O Si O Si O O Si Si Si O O O O O Si O O O O O O O O O Si O O O Si O Si O Si O O O Si O Hf Hf Hf O O O O O O O O O O O O Hf Hf Hf O O Hf Hf Hf O Hf Hf O Hf Hf O O O O O Hf O O O Hf Hf O Hf O O O Hf O Hf O O O O O O O O Hf O O O O O O Hf Hf Hf O Hf O O O O O La Lu O O O Lu La O O O Lu O La O La Lu O O O", "tags": "11100010111010010101100000010100011110001100100101010010101101101001010122221122211221111112112221212121112211112111221221111222221221212221112211111111111111111111", "positions_angstrom": [[1.861, 6.132, 12.565], [8.932, 5.336, 9.794], [4.351, 9.968, 9.72], [1.648, 9.165, 5.539], [3.771, 7.743, 5.161], [7.476, 1.032, 5.802], [3.526, 2.608, 12.247], [8.667, 5.42, 8.216], [8.678, 4.038, 10.732], [3.491, 1.045, 12.639], [6.07, 8.294, 14.273], [5.131, 8.196, 5.948], [0.282, 10.33, 12.629], [7.151, 5.95, 8.096], [3.136, 3.356, 7.105], [8.514, 4.284, 12.286], [9.757, 3.975, 6.193], [7.285, 3.378, 10.163], [4.71, 3.02, 7.077], [4.773, 3.017, 11.253], [1.886, 4.265, 9.297], [0.182, 9.459, 6.155], [2.316, 7.725, 5.858], [6.136, 0.165, 7.825], [9.752, 8.157, 5.818], [8.655, 4.036, 7.382], [6.038, 0.501, 6.265], [1.834, 9.333, 10.824], [9.465, 2.635, 5.388], [1.147, 4.044, 10.718], [4.958, 1.707, 6.139], [1.26, 6.576, 5.438], [10.224, 6.617, 6.003], [3.475, 8.975, 10.687], [6.608, 9.409, 18.24], [5.84, 2.642, 10.066], [2.844, 0.753, 17.508], [5.891, 5.716, 7.107], [1.317, 1.88, 8.406], [0.708, 3.971, 6.91], [5.92, 10.291, 9.387], [6.895, 7.168, 13.455], [0.189, 0.71, 8.565], [9.818, 6.382, 7.574], [7.833, 10.116, 12.43], [0.458, 9.828, 7.731], [9.933, 0.17, 5.44], [6.2, 1.089, 10.331], [9.016, 1.282, 6.156], [2.094, 3.112, 11.662], [6.062, 6.858, 5.933], [10.407, 0.449, 10.1], [9.345, 1.273, 7.776], [4.539, 5.926, 7.998], [3.554, 7.568, 9.854], [2.402, 7.455, 7.468], [1.048, 5.576, 11.274], [9.585, 5.311, 5.265], [0.252, 9.752, 11.125], [8.318, 6.955, 14.268], [4.741, 8.423, 7.519], [4.036, 9.024, 12.184], [3.952, 0.749, 18.668], [5.104, 2.772, 8.621], [7.938, 8.951, 11.304], [5.697, 9.625, 5.442], [1.774, 3.389, 7.975], [10.184, 3.322, 10.587], [5.662, 4.224, 6.507], [1.679, 7.653, 13.138], [3.788, 7.325, 8.275], [7.024, 9.232, 9.958], [5.167, 4.271, 23.132], [8.667, 9.524, 23.151], [6.917, 1.607, 22.036], [8.667, 0.492, 21.758], [8.63, 7.262, 17.827], [8.888, 4.353, 17.756], [6.918, 8.229, 23.52], [5.168, 3.018, 21.548], [8.67, 8.273, 21.565], [1.298, 0.823, 15.138], [7.287, 1.329, 14.937], [6.915, 5.419, 23.565], [6.914, 0.173, 23.572], [4.115, 9.727, 19.115], [2.202, 7.519, 17.273], [4.483, 5.114, 14.213], [8.977, 7.836, 15.978], [1.601, 6.983, 15.245], [4.967, 7.065, 17.632], [5.167, 0.491, 21.75], [3.472, 5.597, 17.45], [1.36, 3.606, 19.545], [5.166, 9.526, 23.147], [1.666, 0.492, 21.751], [1.667, 4.273, 23.138], [6.872, 0.52, 16.795], [5.169, 8.271, 21.564], [8.585, 5.788, 19.243], [8.665, 4.271, 23.136], [10.718, 8.574, 15.45], [3.417, 0.175, 23.568], [2.778, 8.973, 15.219], [1.151, 2.906, 17.696], [5.16, -0.017, 15.698], [3.418, 6.861, 22.045], [10.413, 2.979, 23.511], [11.014, 9.166, 18.568], [6.965, 1.764, 19.998], [5.436, 3.138, 19.501], [8.689, 2.727, 19.309], [10.42, 8.232, 23.521], [10.562, 4.257, 16.675], [8.356, 9.716, 16.113], [1.984, 4.929, 16.14], [8.667, 5.747, 21.752], [10.416, 1.61, 22.04], [7.056, 4.31, 19.475], [10.418, 6.862, 22.046], [3.419, 5.42, 23.566], [10.198, 6.113, 15.882], [10.066, 4.375, 19.859], [10.19, 7.021, 19.951], [3.466, 7.128, 19.878], [3.418, 2.98, 23.503], [1.662, 3.019, 21.554], [10.418, 0.175, 23.572], [3.417, 1.608, 22.034], [8.666, 3.02, 21.551], [9.888, 3.341, 15.075], [10.417, 5.42, 23.566], [1.668, 5.744, 21.752], [1.598, 5.478, 18.681], [1.667, 8.27, 21.564], [1.54, 7.499, 19.237], [1.667, 9.526, 23.147], [6.918, 6.862, 22.044], [6.916, 2.977, 23.505], [5.311, 8.113, 19.314], [8.384, 1.412, 17.812], [3.394, 5.675, 12.608], [5.168, 5.744, 21.747], [3.417, 8.232, 23.518], [3.679, 6.603, 15.242], [9.489, 0.922, 14.411], [1.485, 9.825, 16.74], [9.527, 8.682, 10.949], [10.411, 1.837, 19.934], [7.019, 7.094, 19.936], [2.253, 9.842, 13.347], [8.812, 9.292, 19.312], [4.52, 4.313, 16.139], [1.024, 5.432, 13.791], [3.849, 3.24, 13.726], [9.446, 5.065, 13.907], [5.248, 1.595, 18.006], [2.966, 2.454, 15.93], [3.831, 4.178, 18.851], [5.797, 0.172, 13.412], [4.688, 8.414, 15.932], [3.552, 1.761, 19.892], [7.281, 7.589, 11.944], [6.228, 5.707, 13.583]]}, "run_times": ["melt and quench of 2 cells with the learned potential PET-MAD, 64 runs (164 atoms): 2,017 to 5,329 s each on 4 vCPUs (AMD EPYC, Intel Xeon).", "r²SCAN relaxation, 128 runs (164 atoms): 129 to 757 s each on 16 vCPUs (AMD EPYC, Intel Xeon).", "HSE06 single point, 4 runs (164 atoms): 446 to 732 s each on 16 vCPUs (AMD EPYC, Intel Xeon)."]}